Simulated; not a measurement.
{"formula": "CsRa2Cr2F11", "space_group": "I4/mmm", "property": "magnetic ground state among collinear orders", "method": {"name": "r²SCAN+U (U = 1 eV on Cr)", "program": "dft", "known_error": "On oxides and halides with a U in our tests, it told rightly whether a magnet has a net moment or is an antiferromagnet in 158 of 184, missed measured ordered moments by 0.3 μB on average, and gave an order to 10 of 11 that really have none."}, "notes": ["The moments are spins alone, and a site's is that within a sphere whose radius is about 0.4 of its atom's shortest bond.", "The values with spin–orbit coupling rest on a further run, with no atom moved and the spins started along c. All the others leave it out.", "Nearly all the compounds of Ra from which the hull is built are copies of like elements' compounds, so a missing competing phase is likelier than usual.", "In our tests on five chlorides and bromides, the gap in r²SCAN with a U was up to 1.5 eV too narrow. We have tested no fluoride, whose gap may be several eV too narrow."], "caution": "Some of these results are doubtful; see the notes after them.", "structure": {"cell": {"a": 6.133, "c": 15.37}, "sites": [["Cs", "2a", 0, 0, 0], ["Ra", "4d", 0, 0.5, 0.25], ["Cr", "4e", 0, 0, 0.3753], ["F", "2b", 0, 0, 0.5], ["F", "4e", 0, 0, 0.251], ["F", "16m", 0.2202, 0.2202, 0.3682]], "relaxed_in": "r²SCAN+U (U = 1 eV on Cr)", "starting_structure": "a guess, made by putting other elements into another crystal's structure, with its cell estimated from like compounds, by learned potentials and a fit to DFT's volumes"}, "values": {"magnetic_order": "antiferromagnetic", "kind_of_order_is_decided_in_this_method": true, "net_moment_μB_per_formula_unit": 0.0, "site_moments_μB": {"Cr": [2.4, -2.4]}, "with_spin_orbit": {"sizes_of_spin_moments_μB": {"Cr": 2.4}}, "without_it_on_the_same_k_points": {"sizes_of_spin_moments_μB": {"Cr": 2.4}}, "list_of_orders": [{"order": "the ground state's order (spins opposed in all of the Cr–Cr pairs at 3.83 Å, all at 5.80 Å and none at 6.13 Å)", "energy_meV_per_magnetic_atom": -10.6}, {"order": "spins opposed in all of the Cr–Cr pairs at 3.83 Å, half at 5.80 Å and all at 6.13 Å", "energy_meV_per_magnetic_atom": -10.6}, {"order": "spins opposed in all of the Cr–Cr pairs at 3.83 Å, none at 5.80 Å and none at 6.13 Å", "energy_meV_per_magnetic_atom": -10.6}, {"order": "spins opposed in all of the Cr–Cr pairs at 3.83 Å, half at 5.80 Å and half at 6.13 Å", "energy_meV_per_magnetic_atom": -10.6}, {"order": "parallel spins", "energy_meV_per_magnetic_atom": 0}]}, "ground_state": {"method": "r²SCAN+U", "program": "dft", "energy_above_hull_meV_per_atom": 0}, "notes_on_the_results": {"notes": ["By their coarse meshes of k-points, the list's energies can be several meV off.", "Spins are opposed in all of the Cr–Cr pairs at 3.83 Å. The spins form alternating (001) layers, 3.9 Å apart. The pairs that F bridges at over 140° are Cr–F–Cr at 3.83 Å (180°), all opposed.", "This is the lowest state found from nine collinear starts. The list's distances and energies, per Cr, are from rougher runs with fewer k-points, on the structure relaxed from parallel spins. With the full k-points, and relaxed only where that promised a gain, this state lies 10.6 meV per Cr below parallel spins. Relaxing this order promised next to no gain, so its structure is the one to which the parallel start relaxed. The list leaves out further states, from −0.2 up."]}}